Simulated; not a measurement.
{"series": "Permittivity and gap: a (hkl) superlattice of rock-salt MgO and ZnO, with 1 and 1 planes of cations in turn, stress-free", "what_changes": "the layers' plane", "about": "These values are gathered from the members' own records, and the series may have further members that aren't given here. A pair of members is compared in the methods that have both. The methods disagree on it if two put it in opposite orders, each by more than any stated margin, and it's otherwise too close to tell if one is within that margin. Signs are counted likewise. A percentage is null where the mean size is within the margin. Agreement between methods doesn't show that they're right.", "quantities": [{"quantity": "1000 over the static permittivity normal to the layers", "methods_and_checks": ["DFT in VASP at 0 K, in small ordered cells, from structures that the learned potential PET-MAD proposed. Each functional has its own relaxations. Of the checks against measurements that bear on such cells, r²SCAN+rVV10 passed 2 and missed none, as the members' records say. None was of a superlattice. Measured films of about Mg₁₃Be₃O₁₆ have a permittivity of 18 (Lee and others), nearly twice MgO's, which this method misses: r²SCAN+rVV10 gives about 9.6, against MgO's 9.5."], "members": [{"member": "(001)", "r²SCAN+rVV10": 69.0, "PBEsol": 62.7, "LDA": 67.8}, {"member": "(110)", "r²SCAN+rVV10": 67.2, "PBEsol": 60.2, "LDA": 64.9}, {"member": "(111)", "r²SCAN+rVV10": 74.7, "PBEsol": 68.2, "LDA": 73.4}], "agreement": {"margin": 0.6, "all methods": {"on_each_member's_sign": {"agree": 3, "disagree": 0}, "on_each_pair's_order": {"agree": 3, "disagree": 0}}, "PBEsol against r²SCAN+rVV10": {"on_each_member's_sign": {"agree": 3, "disagree": 0}, "on_each_pair's_order": {"agree": 3, "disagree": 0}, "mean_difference": -6.6, "mean_absolute_difference_as_percent_of_the_mean_size": 9.4, "mean_absolute_difference_in_changes_between_members_as_percent_of_their_mean_size": 9.3}, "LDA against r²SCAN+rVV10": {"on_each_member's_sign": {"agree": 3, "disagree": 0}, "on_each_pair's_order": {"agree": 3, "disagree": 0}, "mean_difference": -1.6, "mean_absolute_difference_as_percent_of_the_mean_size": 2.3, "mean_absolute_difference_in_changes_between_members_as_percent_of_their_mean_size": 14.7}}}, {"quantity": "1000 over the mean static permittivity", "methods_and_checks": ["DFT in VASP at 0 K, in small ordered cells, from structures that the learned potential PET-MAD proposed. Each functional has its own relaxations. Of the checks against measurements that bear on such cells, r²SCAN+rVV10 passed 2 and missed none, as the members' records say. None was of a superlattice. Measured films of about Mg₁₃Be₃O₁₆ have a permittivity of 18 (Lee and others), nearly twice MgO's, which this method misses: r²SCAN+rVV10 gives about 9.6, against MgO's 9.5."], "members": [{"member": "(001)", "r²SCAN+rVV10": 68.2, "PBEsol": 61.0, "LDA": 65.8}, {"member": "(110)", "r²SCAN+rVV10": 67.8, "PBEsol": 61.0, "LDA": 65.8}, {"member": "(111)", "r²SCAN+rVV10": 67.6, "PBEsol": 60.7, "LDA": 65.5}], "agreement": {"margin": 0.6, "all methods": {"on_each_member's_sign": {"agree": 3, "disagree": 0}, "on_each_pair's_order": {"agree": 0, "disagree": 0, "too_close_to_tell": 3}}, "PBEsol against r²SCAN+rVV10": {"on_each_member's_sign": {"agree": 3, "disagree": 0}, "on_each_pair's_order": {"agree": 0, "disagree": 0, "too_close_to_tell": 3}, "mean_difference": -6.97, "mean_absolute_difference_as_percent_of_the_mean_size": 10.3, "mean_absolute_difference_in_changes_between_members_as_percent_of_their_mean_size": null}, "LDA against r²SCAN+rVV10": {"on_each_member's_sign": {"agree": 3, "disagree": 0}, "on_each_pair's_order": {"agree": 0, "disagree": 0, "too_close_to_tell": 3}, "mean_difference": -2.17, "mean_absolute_difference_as_percent_of_the_mean_size": 3.2, "mean_absolute_difference_in_changes_between_members_as_percent_of_their_mean_size": null}}}, {"quantity": "the permittivity between fields of ±1 MV/cm normal to the layers", "methods_and_checks": ["DFT in VASP at 0 K, in small ordered cells, from structures that the learned potential PET-MAD proposed. Each functional has its own relaxations. For such cells it has no check against measurements."], "members": [{"member": "(001)", "r²SCAN+rVV10": 14.4, "PBEsol": 15.9, "LDA": 14.8}, {"member": "(110)", "r²SCAN+rVV10": 15.0, "PBEsol": 16.6, "LDA": 15.4}, {"member": "(111)", "r²SCAN+rVV10": 13.3, "PBEsol": 14.6, "LDA": 13.6}], "agreement": {"margin": 0.4, "all methods": {"on_each_member's_sign": {"agree": 3, "disagree": 0}, "on_each_pair's_order": {"agree": 3, "disagree": 0}}, "PBEsol against r²SCAN+rVV10": {"on_each_member's_sign": {"agree": 3, "disagree": 0}, "on_each_pair's_order": {"agree": 3, "disagree": 0}, "mean_difference": 1.47, "mean_absolute_difference_as_percent_of_the_mean_size": 10.3, "mean_absolute_difference_in_changes_between_members_as_percent_of_their_mean_size": 17.6}, "LDA against r²SCAN+rVV10": {"on_each_member's_sign": {"agree": 3, "disagree": 0}, "on_each_pair's_order": {"agree": 3, "disagree": 0}, "mean_difference": 0.367, "mean_absolute_difference_as_percent_of_the_mean_size": 2.6, "mean_absolute_difference_in_changes_between_members_as_percent_of_their_mean_size": 5.9}}}, {"quantity": "the gap, in eV", "methods_and_checks": ["DFT in VASP at 0 K, in small ordered cells, from structures that the learned potential PET-MAD proposed. Each functional has its own relaxations, but for the hybrids and any G₀W₀, which are on the r²SCAN+rVV10 structures. Of the checks against measurements that bear on such cells, HSE06 passed 1 and missed none, as the members' records say. None was of a superlattice."], "members": [{"member": "(001)", "r²SCAN+rVV10": 2.34, "PBEsol": 1.56, "LDA": 1.8, "HSE06": 3.55, "dielectric-dependent hybrid": 4.14}, {"member": "(110)", "r²SCAN+rVV10": 2.34, "PBEsol": 1.56, "LDA": 1.8, "HSE06": 3.55, "dielectric-dependent hybrid": 4.14, "G₀W₀": 3.8}, {"member": "(111)", "r²SCAN+rVV10": 3.4, "PBEsol": 2.58, "LDA": 2.88, "HSE06": 4.54, "dielectric-dependent hybrid": 5.28, "G₀W₀": 4.94}], "agreement": {"margin": 0.02, "all methods": {"on_each_member's_sign": {"agree": 3, "disagree": 0}, "on_each_pair's_order": {"agree": 2, "disagree": 0, "too_close_to_tell": 1}}, "PBEsol against r²SCAN+rVV10": {"on_each_member's_sign": {"agree": 3, "disagree": 0}, "on_each_pair's_order": {"agree": 2, "disagree": 0, "too_close_to_tell": 1}, "mean_difference": -0.793, "mean_absolute_difference_as_percent_of_the_mean_size": 29.5, "mean_absolute_difference_in_changes_between_members_as_percent_of_their_mean_size": 3.8}, "LDA against r²SCAN+rVV10": {"on_each_member's_sign": {"agree": 3, "disagree": 0}, "on_each_pair's_order": {"agree": 2, "disagree": 0, "too_close_to_tell": 1}, "mean_difference": -0.533, "mean_absolute_difference_as_percent_of_the_mean_size": 19.8, "mean_absolute_difference_in_changes_between_members_as_percent_of_their_mean_size": 1.9}, "HSE06 against r²SCAN+rVV10": {"on_each_member's_sign": {"agree": 3, "disagree": 0}, "on_each_pair's_order": {"agree": 2, "disagree": 0, "too_close_to_tell": 1}, "mean_difference": 1.19, "mean_absolute_difference_as_percent_of_the_mean_size": 44.1, "mean_absolute_difference_in_changes_between_members_as_percent_of_their_mean_size": 6.6}, "dielectric-dependent hybrid against r²SCAN+rVV10": {"on_each_member's_sign": {"agree": 3, "disagree": 0}, "on_each_pair's_order": {"agree": 2, "disagree": 0, "too_close_to_tell": 1}, "mean_difference": 1.83, "mean_absolute_difference_as_percent_of_the_mean_size": 67.8, "mean_absolute_difference_in_changes_between_members_as_percent_of_their_mean_size": 7.5}, "G₀W₀ against r²SCAN+rVV10": {"on_each_member's_sign": {"agree": 2, "disagree": 0}, "on_each_pair's_order": {"agree": 1, "disagree": 0}, "mean_difference": 1.5, "mean_absolute_difference_as_percent_of_the_mean_size": 52.3, "mean_absolute_difference_in_changes_between_members_as_percent_of_their_mean_size": 7.5}}}]}